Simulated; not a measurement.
{"formula": "RhPtAuIn", "space_group": "Pmmm", "property": "Bader charges", "method": {"name": "r²SCAN, with Bader's analysis of the density", "program": "our DFT code", "known_error": "In our tests on over 100 crystals, our DFT code's and VASP's mean charges of an element differed by 0.01 e in the median, and by about 0.3 e at most, in perchlorates, where our DFT code's match a calculation with all the electrons."}, "notes": ["A Bader charge is not an oxidation state: in a salt it's usually smaller, and in an alloy it also counts how the atoms share the space.", "Our own script averages the atoms' charges, and gives any maximum of the density on a bond between two like atoms of a non-metal or metalloid to those atoms.", "Electrons between the atoms, as in an electride, count as an atom's unless the density has a maximum there.", "The values leave out spin–orbit coupling."], "values": {"mean_charges_e": {"Rh": -0.16, "Pt": -0.52, "Au": -0.32, "In": 1.0}, "mean_basin_volumes_Å3": {"Rh": 16.0, "Pt": 18.3, "Au": 17.6, "In": 13.7}}, "structure": {"cell": {"a": 3.835, "b": 4.087, "c": 4.184}, "sites": [["Rh", "1a", 0, 0, 0], ["Pt", "1g", 0, 0.5, 0.5], ["Au", "1d", 0.5, 0, 0.5], ["In", "1f", 0.5, 0.5, 0]], "relaxed_in": "r²SCAN", "starting_structure": "a calculated one from the Alexandria database"}, "ground_state": {"method": "r²SCAN", "program": "our DFT code", "energy_above_hull_meV_per_atom": 54, "magnetic_order": "none"}, "run_times": {"this_property": ["Our DFT code, r²SCAN single point with Bader charges (4 atoms, 3,168 k-points): 34 s on 4 vCPUs (AMD EPYC)."]}}